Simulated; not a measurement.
{"formula": "BiAuOSe", "space_group": "P2_1", "property": "electric field gradients and quadrupole couplings", "method": {"name": "r²SCAN", "program": "dft", "known_error": "These runs use's own PAW data, which differ from the ground state's."}, "notes": ["Spin–orbit coupling is left out, which can move the gradients at and beside Bi and Au. In our tests it moved some heavy elements' by next to nothing, and Bi's in Bi₂Se₃ by over half.", "The remaining notes are on the crystal's structure and ground state.", "Without spin–orbit coupling, the gap in r²SCAN of a compound of Pb, Bi or Po can be far wider than the real one, as it is in PbTe and Bi₂Te₃.", "With spin–orbit coupling a gap in r²SCAN is usually too narrow, so it needn't be nearer the real one than the gap without."], "caution": "Some of these results are doubtful; see the notes after them.", "values": {"sites": {"Bi1": {"Vzz_1e21_V_per_m2": -26.3, "asymmetry": 0.61, "Vzz_axis": "at 50° to its shortest bond (to O)", "isotope": "209Bi", "quadrupole_coupling_size_MHz": 268, "highest_NQR_line_MHz": 43.3}, "Bi2": {"Vzz_1e21_V_per_m2": -14.6, "asymmetry": 0.82, "Vzz_axis": "at 64° to its shortest bond (to O)", "isotope": "209Bi", "quadrupole_coupling_size_MHz": 149, "highest_NQR_line_MHz": 23.5}, "Au1": {"Vzz_1e21_V_per_m2": -38.1, "asymmetry": 0.16, "isotope": "197Au", "quadrupole_coupling_size_MHz": 503, "highest_NQR_line_MHz": 253}, "Au2": {"Vzz_1e21_V_per_m2": -44.3, "asymmetry": 0.25, "isotope": "197Au", "quadrupole_coupling_size_MHz": 586, "highest_NQR_line_MHz": 296}, "O1": {"Vzz_1e21_V_per_m2": -3.66, "asymmetry": 0.5, "isotope": "17O", "quadrupole_coupling_size_MHz": 2.27, "highest_NQR_line_MHz": 0.65}, "O2": {"Vzz_1e21_V_per_m2": -4.06, "asymmetry": 0.68, "isotope": "17O", "quadrupole_coupling_size_MHz": 2.51, "highest_NQR_line_MHz": 0.7}, "Se1": {"Vzz_1e21_V_per_m2": -21.0, "asymmetry": 0.64}, "Se2": {"Vzz_1e21_V_per_m2": -16.5, "asymmetry": 0.46}}}, "structure": {"cell": {"a": 5.781, "b": 5.786, "c": 10.839, "beta": 94.32}, "sites": [["Bi", "2a", -0.0299, 0, 0.1237], ["Bi", "2a", 0.486, 0.9988, 0.8953], ["Au", "2a", 0.1318, 0.4917, 0.4926], ["Au", "2a", 0.351, 0.2193, 0.3097], ["O", "2a", 0.2589, 0.2623, 0.9938], ["O", "2a", 0.2631, 0.7389, 0.9888], ["Se", "2a", 0.0273, 0.5031, 0.2693], ["Se", "2a", 0.3542, 0.4261, 0.6892]], "relaxed_in": "r²SCAN", "starting_structure": "a calculated one from the Open Quantum Materials Database"}, "ground_state": {"method": "r²SCAN", "program": "dft", "energy_above_hull_meV_per_atom": 78, "magnetic_order": "none"}, "notes_on_the_results": {"notes": ["The gradients are for atoms at rest. Vzz is the tensor's principal value of largest size. A coupling is the size of eQVzz/h, for the isotope's tabulated quadrupole moment Q (Stone, IAEA, INDC(NDS)-0833, 2021, and for Bi arXiv:2503.19488). A site's number counts its element's sites in the structure's order.", "By Löwdin's projections in the DFT code, Bi1's p orbital along the axis of Vzz holds 0.68 electrons, and the two across it 0.61 each on average; Bi2's p orbital along the axis of Vzz holds 0.67 electrons, and the two across it 0.57 each on average. These counts move charge from anions to cations, so they compare only between sites with like neighbours, and to about 0.03 electron. In our tests an imbalance of under 0.2 electron followed the gradient poorly.", "The gradient at Au1 and Au2 is less sure than the known error says. Those of linear gold(I) were 11 to 38% too small, and those of square-planar gold(III) up to 1.9 mm/s off, most of all where the measured one is near zero.", "Where the asymmetry is near 1, Vzz's sign and axis say little."]}, "run_times": {"this_property": ["r²SCAN single point with electric field gradients (16 atoms, 120 k-points): 57 s on 4 vCPUs (Intel Xeon).", "r²SCAN single point (16 atoms, 120 k-points): 29 s on 16 vCPUs (AMD EPYC).", "Together these used 12 vCPU-minutes."]}}